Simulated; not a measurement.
{"formula": "PtS2", "space_group": "P-3m1", "property": "the optical frequencies, with the atoms that move in each", "method": {"name": "lattice dynamics at Γ, starting from the crystal as relaxed in r²SCAN", "program": "our DFT code", "run_in": "r²SCAN", "as_run": ["Our DFT code calculated the vibrations at Γ by perturbation theory in r²SCAN, for the relaxed crystal."], "in_general": "The harmonic frequencies at the zone centre of the primitive cell are calculated in the ground state's own method and magnetic order, for a metal or an insulator. They leave out the longitudinal shift, anharmonicity and the rest of the zone, so they can't show that a crystal is stable. Against 15 or more crystals' measurements, r²SCAN's and HSE06's highest frequency was typically 2 or 3% off, more if soft. Our DFT code gives the force constants, or VASP the forces on displaced atoms, from which our own scripts take them. The scripts impose the crystal's symmetry and the acoustic sum rule, and find the modes."}, "notes": ["Our DFT code calculated the vibrations at Γ by perturbation theory in r²SCAN, for the relaxed crystal."], "values": {"lowest_optical_vibration_at_Γ_in_cm⁻¹": 301, "highest_vibration_at_Γ_without_the_longitudinal_shift_in_cm⁻¹": 340}, "structure": {"cell": {"a": 3.548, "c": 5.617}, "sites": [["Pt", "1a", 0, 0, 0], ["S", "2d", "1/3", "2/3", 0.2196]], "relaxed_in": "r²SCAN", "starting_structure": "a measured one from the Crystallography Open Database"}, "notes_on_the_results": {"notes": ["Optical vibrations at Γ in cm⁻¹, each with the element that has the largest share of its kinetic energy: 301 (×2, 100% S), 312 (×2, 75% S), 327 (75% S), 340 (100% S). In a polar crystal these are the transverse frequencies.", "Each element's frequency in cm⁻¹, if one of its atoms moved in every primitive cell, all in step, with the other atoms held, as a root mean square over sites and directions: Pt 158 and S 296. That leaves out the forces between an atom and its own copies, the nearest 3.5 Å away, so an atom that moved alone could be far faster. The root mean square of all the frequencies at Γ, with the three acoustic ones as zero, is 258 cm⁻¹."]}, "run_times": {"this_calculation": ["Our DFT code, r²SCAN DFPT Γ-point phonons with their ground state (3 atoms, 450 k-points): 82 s on 4 vCPUs (Intel Xeon)."]}}